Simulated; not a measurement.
{"formula": "SnNb2O6", "space_group": "C2/c", "property": "an insulator's quasiparticle gap, with spin–orbit coupling", "method": {"name": "G₀W₀ with spin–orbit coupling, starting from the crystal as relaxed in r²SCAN", "program": "dft", "run_in": "G₀W₀ with spin–orbit coupling", "as_run": ["G₀W₀ from r²SCAN, by the DFT code, on the structure that r²SCAN relaxed in the DFT code, with the screening's full dependence on frequency and without phonons. Each band edge is then moved as spin–orbit coupling moves it in r²SCAN."], "by_quantity": ["band gap, least direct gap: G₀W₀ from r²SCAN, plus r²SCAN's shift by spin–orbit coupling"], "in_general": "One step of many-body perturbation theory corrects the band edges, usually r²SCAN's. With elements beyond Ni, each then moves as spin–orbit coupling moves it in r²SCAN. Excitons and phonons are left out. On 23 heavy-atom crystals it missed measured gaps by 0.2 eV on average and 0.9 at worst, mostly too wide. Beyond those, CsF's was 0.8 too narrow. Copper's filled d levels make gaps about 1 eV too narrow, probably partly because our basis is incomplete. The DFT code calculates the quasiparticle levels, and r²SCAN's with and without the coupling. Our own scripts extrapolate the first in plane waves and k-points, interpolate them onto the crystal's denser bands, and add the coupling's effect.", "caveats": ["No parameter was fitted to measurement, but r²SCAN is G₀W₀'s usual start here because it came nearest to measured gaps in tests, which may have included this crystal."]}, "notes": ["G₀W₀ from r²SCAN, by the DFT code, on the structure that r²SCAN relaxed in the DFT code, with the screening's full dependence on frequency and without phonons. Each band edge is then moved as spin–orbit coupling moves it in r²SCAN."], "caution": "Some of these results are doubtful; see the notes after them.", "structure": {"cell": {"a": 17.168, "b": 4.892, "c": 5.586, "beta": 91.4}, "sites": [["Sn", "4e", 0, 0.2273, 0.25], ["Nb", "8f", 0.1699, 0.2407, 0.6749], ["O", "8f", 0.0729, 0.0804, 0.5931], ["O", "8f", 0.1435, 0.4605, 0.9267], ["O", "8f", 0.2192, 0.0607, 0.3508]], "relaxed_in": "r²SCAN", "starting_structure": "a measured one from the Crystallography Open Database"}, "values": {"band_gap_by_G₀W₀_plus_r²SCAN's_shift_by_spin–orbit_coupling_in_eV": 3.07, "least_direct_gap_by_G₀W₀_plus_r²SCAN's_shift_by_spin–orbit_coupling_in_eV": 3.19, "excess_of_the_least_direct_gap_over_the_band_gap_by_G₀W₀_plus_r²SCAN's_shift_by_spin–orbit_coupling_in_eV": 0.13}, "notes_on_the_results": {"notes": ["Band gap in G₀W₀, with spin–orbit coupling: 3.07 eV, indirect, from the zone-boundary point k = (1, 0, 0) to a point near k = (1, 0.28, −0.15). The least direct gap is 3.19 eV, at a point near k = (1, 0.19, −0.08). Here k is in the reciprocal axes of the conventional cell. Without the coupling the band gap is 3.07 eV. The steps and the error that follow are of that gap.", "In r²SCAN, G₀W₀'s two edge states lie 1.93 eV apart. With bare exact exchange in place of r²SCAN's exchange and correlation they would lie 9.5 eV apart, so screening takes back 6.4 eV. The quasiparticles' weights Z are 0.78 at the top and 0.77 at the bottom.", "Convergence: 25 k-points, with the screening and the empty bands cut off at 100 eV, give an unconverged 3.10 eV. Extrapolating the mesh, from 15 and 25 points, changes that by +0.01 eV. Extrapolating the basis, by runs with harder PAW files and cutoffs of up to 260 eV on a coarser mesh, and by a remainder that is fitted to higher cutoffs in small cells, changes it by −0.04 eV. An edge lies between the mesh's points, where the correction is interpolated. The numerical error is about ±0.06 eV, mostly from the basis."], "on_the_method": {"caveats": ["An edge lies between the mesh's points, where the correction is interpolated. The numerical error is about ±0.06 eV, mostly from the basis."], "uncertainty_of_the_calculation": {"band gap": "0.06 eV"}}}, "run_times": {"this_calculation": ["G₀W₀@r²SCAN quasiparticle energies with their ground state, 3 runs (18 atoms): from 25 s (2×2×2 k-mesh, 609 bands, 100 eV screening cutoff) to 49 s (2×2×2 k-mesh, 657 bands, 105 eV screening cutoff) on 4 vCPUs (AMD EPYC), summing to 1.8 min.", "G₀W₀@r²SCAN quasiparticle energies with their ground state, 2 runs (18 atoms): 14 s (25 k-points, 609 bands, 100 eV screening cutoff) and 33 s (2×2×2 k-mesh, 1,213 bands, 165 eV screening cutoff) on 16 vCPUs (AMD EPYC).", "G₀W₀@r²SCAN quasiparticle energies with their ground state (18 atoms, 2×2×2 k-mesh, 2,316 bands, 260 eV screening cutoff): 63 s on 60 vCPUs (AMD EPYC).", "r²SCAN single point with band energies, 2 runs (18 atoms, 36 k-points): 8 s (bands at 11 k-points) and 9 s (bands at 3 k-points) on 4 vCPUs (AMD EPYC).", "r²SCAN+SOC single point with band energies (18 atoms, 36 k-points, with a search for the band edges over many further k-points): 14 s on 16 vCPUs (AMD EPYC).", "Together these used 88 vCPU-minutes."]}}